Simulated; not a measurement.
{"formula": "K2HgTiS4", "space_group": "I-4", "property": "Bader charges", "method": {"name": "r²SCAN+rVV10, with Bader's analysis of the density", "program": "our DFT code", "known_error": "In our tests on over 100 crystals, our DFT code's and VASP's mean charges of an element differed by 0.01 e in the median, and by about 0.3 e at most, in perchlorates, where our DFT code's match a calculation with all the electrons."}, "notes": ["A Bader charge is not an oxidation state: in a salt it's usually smaller, and in an alloy it also counts how the atoms share the space.", "Our own script averages the atoms' charges, and gives any maximum of the density on a bond between two like atoms of a non-metal or metalloid to those atoms.", "The values leave out spin–orbit coupling.", "The remaining notes are on the crystal's structure and ground state.", "The gap in r²SCAN+rVV10 is typically 20 to 30% too narrow, by our tests."], "structure": {"cell": {"a": 7.235, "c": 8.283}, "sites": [["K", "2a", 0, 0, 0], ["K", "2c", 0, 0.5, 0.25], ["Hg", "2b", 0, 0, 0.5], ["Ti", "2d", 0, 0.5, 0.75], ["S", "8g", 0.1637, 0.2835, 0.6125]], "relaxed_in": "r²SCAN+rVV10", "starting_structure": "a calculated one from the Alexandria database"}, "values": {"mean_charges_e": {"K": 0.84, "Hg": 0.59, "Ti": 1.81, "S": -1.02}, "mean_basin_volumes_Å3": {"K": 22.2, "Hg": 25.3, "Ti": 10.4, "S": 34.2}}, "ground_state": {"method": "r²SCAN+rVV10", "program": "our DFT code", "energy_above_hull_meV_per_atom": 70, "magnetic_order": "none"}, "run_times": {"this_property": ["Our DFT code, r²SCAN+rVV10 single point with Bader charges (8 atoms, 192 k-points): 44 s on 4 vCPUs (Intel Xeon)."]}}